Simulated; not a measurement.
{"formula": "Ca2In4Bi3", "space_group": "C2/m", "property": "optical response and colour of a metal", "method": {"name": "r²SCAN+rVV10", "program": "dft", "known_error": "In our tests on 21 metals, its reflectance near 633 nm missed the measured one by 4 percentage points in the median, but by 19 to 28 in copper, TiN and AuAl₂, and in an earlier test by 38 in VN."}, "notes": ["The spectrum is that of independent particles, without local fields or spin–orbit coupling. The free electrons' damping isn't calculated, but taken as 0.1 eV. The transitions between bands are smeared by 0.1 eV, and their lifetimes, which would smooth peaks and dips, are left out.", "A reflectance is a flat surface's at normal incidence, and the colour is that of its mirror reflection in daylight. They and ε are means over polarisations. The film is free-standing and has that mean ε, and the sunlight is AM1.5G. The sphere is far smaller than the wavelength, and a value for a range is a mean over photon energy.", "The lowest plasmon is taken as the first energy at which ε₁ rises through zero with an ε₂ under 2, or under 5 if that zero is sharp. The strongest peak of energy loss can lie far higher. Over 8 eV ε₁ often grazes zero, so the plasmon can be many eV wide, and another zero could have counted. Its energy hasn't been tested against measurement."], "values": {"unscreened_plasma_energy_of_free_electrons_eV": 4.37, "least_unscreened_plasma_energy_over_polarisations_eV": 3.6, "polarisation_of_plasmon_and_onset": "in the direction in which the crystal conducts best", "lowest_plasmon_eV": 12.02, "interband_onset_eV": null, "reflectance_percent": {"450 nm": 73, "550 nm": 71, "633 nm": 70, "650 nm": 70}, "permittivity_at_633_nm": {"ε1": -15, "ε2": 27}, "interband_ε2": {"0.5 eV": 119, "0.75 eV": 77, "1 eV": 59, "1.25 eV": 45, "1.5 eV": 36, "2 eV": 26, "3 eV": 9.9, "5 eV": 4.3}, "plasmonic_quality_−ε1/ε2_at_633_nm": 0.55, "colour_CIELAB": {"L*": 88, "a*": 0, "b*": -1, "C*": 1}, "sunlight_absorbed_by_an_opaque_piece_percent": 27, "daylight_through_a_10_nm_film_percent": 16, "width_of_hyperbolic_range_eV": 0.0, "absorption_of_a_small_sphere_in_water_um2_per_um3": {"400 to 700 nm": 11, "700 to 1350 nm": 3.1}, "mean_interband_ε2_from_800_to_2500_nm": 62}, "structure": {"cell": {"a": 11.863, "b": 4.31, "c": 11.077, "beta": 115.85}, "sites": [["Ca", "4i", 0.3388, 0, 0.773], ["In", "4i", 0.0332, 0, 0.6876], ["In", "4i", 0.3283, 0, 0.0962], ["Bi", "2a", 0, 0, 0], ["Bi", "4i", 0.3519, 0, 0.4761]], "relaxed_in": "r²SCAN+rVV10", "starting_structure": "a calculated one from the Alexandria database"}, "ground_state": {"method": "r²SCAN+rVV10", "program": "dft", "energy_above_hull_meV_per_atom": 100, "magnetic_order": "none"}, "notes_on_the_results": {"notes": ["The free electrons' plasma energy is 4.37 eV (5.1 along b, 4.3 at 26° from c and 3.6 at 51° from a). The plasmon is given for light polarised in the direction in which the crystal conducts best. With the transitions between bands, the lowest plasmon lies at 12.02 eV, where that polarisation's ε₁ rises through zero and ε₂, with the free electrons' part, is 0.41.", "For light polarised in the direction in which the crystal conducts best, the ε₂ of the transitions between bands is already over 1 at 0.3 eV, the lowest energy that is looked at, so no onset is given. A clear window, in which it stays under 1 just above the plasmon, is looked for only where the plasmon lies under 5 eV.", "At 633 nm, depending on the polarisation, the reflectance runs from 64 to 73%, a contrast of 10 points by the unrounded values.", "The absorption of a small sphere of it in water has no strong, clear peak between 0.5 and 5 eV, but rises to 123 μm² per μm³ by 5 eV. The sphere's plasmon needs ε₁ near −3.5 and a small ε₂.", "From 0.76 eV to 0.89 eV, ε₁ is negative for one polarisation and positive for another. But to count as hyperbolic it has to be larger in size than ε₂ in both, and no such range is 0.05 eV wide. Within that stretch it comes nearest at 0.82 eV, where ε is −46 + 83i along b and 2.4 + 63i at 55° from c."]}, "run_times": {"this_property": ["r²SCAN+rVV10 single point with independent-particle optics (9 atoms, 240 k-points, 120-point k-mesh for the optics, 140 bands, k·p interpolation between the k-points): 35 s on 16 vCPUs (AMD EPYC)."]}}